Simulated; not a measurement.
{"formula": "CeCrGe3", "space_group": "P6_3/mmc", "property": "Bader charges", "method": {"name": "r²SCAN, with Bader's analysis of the density", "program": "our DFT code", "known_error": "In our tests on over 100 crystals, our DFT code's and VASP's mean charges of an element differed by 0.01 e in the median, and by about 0.3 e at most, in perchlorates, where our DFT code's match a calculation with all the electrons."}, "notes": ["A Bader charge is not an oxidation state: in a salt it's usually smaller, and in an alloy it also counts how the atoms share the space.", "Our own script averages the atoms' charges, and gives any maximum of the density on a bond between two like atoms of a non-metal or metalloid to those atoms.", "Electrons between the atoms, as in an electride, count as an atom's unless the density has a maximum there.", "The remaining notes are on the crystal's structure and ground state.", "r²SCAN leaves the 4f electron of trivalent Ce at the Fermi level, which can make an insulator a metal. A partly filled 4f shell has several states in r²SCAN, and a calculation can end in one that is up to 0.1 eV per atom above the lowest.", "r²SCAN can give a metal moments that are too large, or that the real one lacks, and can choose the wrong order."], "caution": "The crystal's structure or ground state is in some doubt; see the notes after the results.", "structure": {"cell": {"a": 6.151, "c": 5.874}, "sites": [["Ce", "2c", "1/3", "2/3", 0.25], ["Cr", "2a", 0, 0, 0], ["Ge", "6h", 0.8047, 0.6094, 0.25]], "relaxed_in": "r²SCAN", "starting_structure": "a measured one from the Crystallography Open Database"}, "values": {"mean_charges_e": {"Ce": 1.48, "Cr": 0.68, "Ge": -0.72}, "mean_basin_volumes_Å3": {"Ce": 20.5, "Cr": 12.1, "Ge": 21.2}}, "ground_state": {"method": "r²SCAN", "program": "our DFT code", "energy_above_hull_meV_per_atom": 0, "magnetic_order": "antiferromagnetic"}, "notes_on_the_results": {"notes": ["The remaining notes are on the crystal's structure and ground state.", "In its magnetic order, a distortion shifts atoms by up to 0.03 Å, which is averaged out in the structure that is given."]}, "run_times": {"this_property": ["Our DFT code, r²SCAN single point with Bader charges (20 atoms, 288 k-points, spin-polarised): 1.8 min on 16 vCPUs (AMD EPYC)."]}}